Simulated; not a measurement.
{"formula": "Ca3Au5Zn6", "space_group": "Pmmn", "property": "orbital make-up of the electronic states", "method": {"name": "r²SCAN, with Löwdin's projections of the states", "program": "our DFT code", "known_error": "In our tests on 61 crystals, our DFT code and VASP agreed within 0.05 eV on a centre and 1 point on a share nine times in ten, but another choice of orbitals often changes a share by 10 to 60% of itself, and typically moves a centre by 0.1 eV, or by 0.3 for an early metal's d and 0.7 for a metal's p."}, "notes": ["Our DFT code projects the states on free atoms' orbitals, made orthogonal by Löwdin's method, and our own script averages over energy, so counts and shares are approximate.", "A shell's centre is the mean energy of the middle 80% of its filled states, over all its element's atoms, and its marks are the means around their 10% and 90% points. Its count includes its share of the bonds, so a formally empty shell has one too.", "In our tests against measurement (in arXiv:1505.05245 and arXiv:2007.11150), r²SCAN put the d states of Zn and Cd 1.6 to 3.2 eV too high.", "Energies are from the Fermi level, and states are counted down to −12 eV, or −17 for Zn 3d. A shell may have gaps between its marks, so its centre is a mean and needn't be a level. Weight in a distant band can pull a mark far out, and the centre too.", "Densities of states are of both spins, and are converged to about 5%, except beside narrow peaks and in dips. Those at the Fermi level are averaged over about 0.1 eV, so beside a steep edge they take in its tail.", "The empty d shell of Ca is projected on for the shares, and not for the counts.", "The d shell of Ca is wide enough to take in part of the neighbours' states, so its weight at the Fermi level can be too high.", "These states are calculated without spin–orbit coupling, which would split Au 5d."], "caution": "Some of these results are doubtful; see the notes after them.", "structure": {"origin_choice": 2, "cell": {"a": 4.391, "b": 12.919, "c": 9.491}, "sites": [["Ca", "2a", 0.25, 0.25, 0.2451], ["Ca", "4e", 0.25, 0.56, 0.2486], ["Au", "2a", 0.25, 0.25, 0.7037], ["Au", "4e", 0.25, 0.1313, 0.9644], ["Au", "4e", 0.25, 0.5881, 0.6332], ["Zn", "2b", 0.25, 0.75, 0.0422], ["Zn", "2b", 0.25, 0.75, 0.4664], ["Zn", "4e", 0.25, 0.1006, 0.5166], ["Zn", "4e", 0.25, 0.5697, 0.9084]], "relaxed_in": "r²SCAN", "starting_structure": "a calculated one from the Alexandria database"}, "values": {"filled_shells": {"Au 5d": {"electrons_per_atom": 9.8, "centre_eV": -4.98, "lower_mark_eV": -6.5, "upper_mark_eV": -4.0}, "Zn 3d": {"electrons_per_atom": 10.0, "centre_eV": -7.56, "lower_mark_eV": -7.9, "upper_mark_eV": -6.8}}, "states_at_the_fermi_level_per_eV_per_atom": 0.37, "mean_states_per_eV_per_atom_in_ranges_from_the_fermi_level": {"−1.5 to 0 eV": 0.31, "−0.3 to 0 eV": 0.36, "0 to 0.3 eV": 0.42, "0 to 1.5 eV": 0.39}, "shares_at_the_fermi_level_percent": {"Ca 3d": 25, "Au 5d": 5, "Zn 3d": 1, "the rest": 69}, "states_at_the_fermi_level_per_eV_per_atom_of_its_element": {"Ca 3d": 0.44, "Au 5d": 0.054, "Zn 3d": 0.005}}, "ground_state": {"method": "r²SCAN", "program": "our DFT code", "energy_above_hull_meV_per_atom": 0, "magnetic_order": "none"}, "notes_on_the_results": {"notes": ["Within 1.5 eV of the Fermi level the density of states, per eV and atom and averaged over about 0.1 eV, is highest (0.43) at +0.25 eV. Within 1.5 eV of the Fermi level it is lowest (0.23) at −1.20 eV.", "The rest of the states lies in shells that aren't named, such as most elements' outer s, or in no orbital, as between the atoms. At the Fermi level it is so large that the named shells are a poor description. Most metals' empty p shells aren't projected on, so their neighbours' counts and shares take in part of that weight."]}, "run_times": {"this_property": ["Our DFT code, r²SCAN single point with density of states, 2 runs (28 atoms, 96 k-points, 525-point k-mesh for the density of states): 3.7 to 4.1 min each on 16 vCPUs (Intel Xeon).", "Of these, the runs added for the analysis of the shells (methods run: r²SCAN) used 66 vCPU-minutes.", "Of these, the runs added for the analysis of the Fermi level (methods run: r²SCAN) used 60 vCPU-minutes.", "A calculation may also rest on runs that weren't added for it."]}}